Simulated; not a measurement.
{"series": "Reductive elimination of H–SH from MH2(SH), in the gas", "what_changes": "the central atom, M", "about": "These values are gathered from the members' own records, and the series may have further members that aren't given here. A pair of members is compared in the methods that have both. The methods disagree on it if two put it in opposite orders, each by more than any stated margin, and it's otherwise too close to tell if one is within that margin. Signs are counted likewise. A percentage is null where the mean size is within the margin. Agreement between methods doesn't show that they're right.", "quantities": [{"quantity": "the reaction's enthalpy at 298 K, in kJ/mol", "methods_and_checks": ["Single points, in Gaussian bases, on PBE0-D3(BJ) structures, with shared vibrational and spin–orbit terms. CCSD(T) is in a triple-zeta basis, with MP2's correction to quadruple zeta. A member may never have been made. The check that follows covers only the members that are marked as within it. On 16 measured enthalpies of reductive elimination (of H2, CH4, SiH4 or a halogen, mostly from groups 13 and 14), ωB97M-V is off by a mean of 11 kJ/mol (3.7%), and passes the marks that were set beforehand."], "members": [{"member": "AlH2(SH)", "ωB97M-V": 223.3, "PBE0-D3(BJ)": 234.7, "r²SCAN-D4": 252.2, "ωB97M(2)": 225.4, "CCSD(T)": 224.8}, {"member": "GaH2(SH)", "ωB97M-V": 150.4, "PBE0-D3(BJ)": 163.0, "r²SCAN-D4": 176.4, "ωB97M(2)": 158.8, "CCSD(T)": 150.8}, {"member": "InH2(SH)", "ωB97M-V": 99.2, "PBE0-D3(BJ)": 101.3, "r²SCAN-D4": 109.3, "ωB97M(2)": 96.9, "CCSD(T)": 84.9}, {"member": "PH2(SH)", "ωB97M-V": 227.6, "PBE0-D3(BJ)": 223.5, "r²SCAN-D4": 217.1, "ωB97M(2)": 219.9, "CCSD(T)": 210.4}, {"member": "AsH2(SH)", "ωB97M-V": 159.9, "PBE0-D3(BJ)": 170.1, "r²SCAN-D4": 166.4, "ωB97M(2)": 166.2, "CCSD(T)": 157.1}, {"member": "SbH2(SH)", "ωB97M-V": 126.1, "PBE0-D3(BJ)": 134.4, "r²SCAN-D4": 128.9, "ωB97M(2)": 129.9, "CCSD(T)": 122.8}, {"member": "BiH2(SH)", "note": "BiH has a degenerate ground state, whose spin–orbit lowering (about 30 kJ/mol to first order) is treated only roughly, and may be missed in part or wholly. Every method shares that error.", "ωB97M-V": 47.3, "PBE0-D3(BJ)": 57.8, "r²SCAN-D4": 51.6, "ωB97M(2)": 49.0, "CCSD(T)": 46.3}], "agreement": {"margin": 4.0, "all methods": {"on_each_member's_sign": {"agree": 7, "disagree": 0}, "on_each_pair's_order": {"agree": 19, "disagree": 2}}, "PBE0-D3(BJ) against ωB97M-V": {"on_each_member's_sign": {"agree": 7, "disagree": 0}, "on_each_pair's_order": {"agree": 20, "disagree": 1}, "mean_difference": 7.29, "mean_absolute_difference_as_percent_of_the_mean_size": 5.7, "mean_absolute_difference_in_changes_between_members_as_percent_of_their_mean_size": 8.6}, "r²SCAN-D4 against ωB97M-V": {"on_each_member's_sign": {"agree": 7, "disagree": 0}, "on_each_pair's_order": {"agree": 19, "disagree": 2}, "mean_difference": 9.73, "mean_absolute_difference_as_percent_of_the_mean_size": 8.6, "mean_absolute_difference_in_changes_between_members_as_percent_of_their_mean_size": 20.7}, "ωB97M(2) against ωB97M-V": {"on_each_member's_sign": {"agree": 7, "disagree": 0}, "on_each_pair's_order": {"agree": 20, "disagree": 1}, "mean_difference": 1.76, "mean_absolute_difference_as_percent_of_the_mean_size": 3.1, "mean_absolute_difference_in_changes_between_members_as_percent_of_their_mean_size": 8.2}, "CCSD(T) against ωB97M-V": {"on_each_member's_sign": {"agree": 7, "disagree": 0}, "on_each_pair's_order": {"agree": 20, "disagree": 1}, "mean_difference": -5.24, "mean_absolute_difference_as_percent_of_the_mean_size": 3.9, "mean_absolute_difference_in_changes_between_members_as_percent_of_their_mean_size": 10.7}}}, {"quantity": "the saddle point's enthalpy over the separate reactants at 298 K, in kJ/mol", "methods_and_checks": ["Single points, in Gaussian bases, on PBE0-D3(BJ) structures, with shared vibrational and spin–orbit terms. CCSD(T) is in a triple-zeta basis, with MP2's correction to quadruple zeta. A member may never have been made. The check that follows covers only the members that are marked as within it. A check on 9 measured activation energies (of β-hydride elimination from alkyls of B, Al and Ga, and of the decay of SiH4, Si2H6 and GeH4) missed its marks, as only 5 gave a saddle in PBE0. With ωB97M-V added for such saddles, 9 of the same cases give one, and ωB97M-V is off by a mean of 10 kJ/mol (6.3%), and most on Si2H6, whose saddle lies under its products. Its changes between like molecules are 83% off, and too few are clear for a verdict."], "members": [{"member": "AlH2(SH)", "ωB97M-V": 284.4, "PBE0-D3(BJ)": 262.9, "r²SCAN-D4": 260.2, "ωB97M(2)": 290.4, "CCSD(T)": 277.3}, {"member": "GaH2(SH)", "ωB97M-V": 239.2, "PBE0-D3(BJ)": 220.2, "r²SCAN-D4": 213.3, "ωB97M(2)": 245.1, "CCSD(T)": 229.7}, {"member": "InH2(SH)", "ωB97M-V": 208.0, "PBE0-D3(BJ)": 183.5, "r²SCAN-D4": 174.5, "ωB97M(2)": 207.8, "CCSD(T)": 191.4}, {"member": "PH2(SH)", "note": "The saddle is a singlet, and leads to products of that spin or to their complex. Reaching the triplet product needs a change of spin, and a saddle in that spin may lie lower.", "ωB97M-V": 243.2, "PBE0-D3(BJ)": 237.2, "r²SCAN-D4": 235.8, "ωB97M(2)": 246.3, "CCSD(T)": 242.5}, {"member": "AsH2(SH)", "note": "The saddle is a singlet, and leads to products of that spin or to their complex. Reaching the triplet product needs a change of spin, and a saddle in that spin may lie lower.", "ωB97M-V": 196.8, "PBE0-D3(BJ)": 194.8, "r²SCAN-D4": 195.3, "ωB97M(2)": 200.0, "CCSD(T)": 198.3}, {"member": "SbH2(SH)", "note": "The saddle is a singlet, and leads to products of that spin or to their complex. Reaching the triplet product needs a change of spin, and a saddle in that spin may lie lower.", "ωB97M-V": 168.8, "PBE0-D3(BJ)": 163.5, "r²SCAN-D4": 163.0, "ωB97M(2)": 169.9, "CCSD(T)": 168.6}, {"member": "BiH2(SH)", "note": "The saddle is a singlet, and leads to products of that spin or to their complex. Reaching the triplet product needs a change of spin, and a saddle in that spin may lie lower. BiH has a degenerate ground state, whose spin–orbit lowering (about 30 kJ/mol to first order) is treated only roughly, and may be missed in part or wholly. Every method shares that error.", "ωB97M-V": 125.0, "PBE0-D3(BJ)": 115.2, "r²SCAN-D4": 112.7, "ωB97M(2)": 124.1, "CCSD(T)": 121.2}], "agreement": {"margin": 4.0, "all methods": {"on_each_member's_sign": {"agree": 7, "disagree": 0}, "on_each_pair's_order": {"agree": 19, "disagree": 1, "too_close_to_tell": 1}}, "PBE0-D3(BJ) against ωB97M-V": {"on_each_member's_sign": {"agree": 7, "disagree": 0}, "on_each_pair's_order": {"agree": 19, "disagree": 1, "too_close_to_tell": 1}, "mean_difference": -12.6, "mean_absolute_difference_as_percent_of_the_mean_size": 6.0, "mean_absolute_difference_in_changes_between_members_as_percent_of_their_mean_size": 16.9}, "r²SCAN-D4 against ωB97M-V": {"on_each_member's_sign": {"agree": 7, "disagree": 0}, "on_each_pair's_order": {"agree": 19, "disagree": 1, "too_close_to_tell": 1}, "mean_difference": -15.8, "mean_absolute_difference_as_percent_of_the_mean_size": 7.5, "mean_absolute_difference_in_changes_between_members_as_percent_of_their_mean_size": 22.9}, "ωB97M(2) against ωB97M-V": {"on_each_member's_sign": {"agree": 7, "disagree": 0}, "on_each_pair's_order": {"agree": 20, "disagree": 0, "too_close_to_tell": 1}, "mean_difference": 2.6, "mean_absolute_difference_as_percent_of_the_mean_size": 1.4, "mean_absolute_difference_in_changes_between_members_as_percent_of_their_mean_size": 5.2}, "CCSD(T) against ωB97M-V": {"on_each_member's_sign": {"agree": 7, "disagree": 0}, "on_each_pair's_order": {"agree": 19, "disagree": 1, "too_close_to_tell": 1}, "mean_difference": -5.2, "mean_absolute_difference_as_percent_of_the_mean_size": 2.7, "mean_absolute_difference_in_changes_between_members_as_percent_of_their_mean_size": 11.8}}}]}